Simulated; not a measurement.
{"formula": "NaLi2PS4", "space_group": "I-42m", "property": "refractive index and optical absorption", "method": {"name": "r²SCAN by independent particles, moved to HSE06's gap, without excitons, local fields, phonons or spin–orbit coupling", "program": "dft", "known_error": "In our tests on 54 crystals with direct gaps over 1.2 eV, it missed the refractive index measured below the gap by 3% on average, while Abbe numbers were about a quarter too high, and absorption near the edge was often only half the measured."}, "notes": ["The onsets share the error of HSE06's gap. In our tests on 150 semiconductors to which it gave 1 to 4 eV, HSE06 missed the measured gap by 0.3 eV on average, and was up to about 1 eV too narrow in ionic ones.", "Coordinates of k are in the reciprocal axes of the conventional cell.", "The remaining notes are on the crystal's structure and ground state.", "The gap in r²SCAN is typically 20 to 30% too narrow, by our tests."], "values": {"refractive_index_at_long_wavelengths": 2.05, "electronic_permittivity": 4.22, "refractive_index_at_589_nm": 2.12, "refractive_index_at_589_nm_by_polarisation": {"across c": 2.13, "along c": 2.09}, "birefringence_at_long_wavelengths": 0.031, "birefringence_at_589_nm": 0.034, "abbe_number": 23, "onset_of_direct_absorption_at_1_per_μm_eV": 4.39, "onset_above_band_gap_eV": 0.81, "onset_of_direct_absorption_at_10_per_μm_eV": 5.26, "direct_absorption_at_589_nm_per_μm": 0, "efficiency_of_an_ideal_solar_cell_0.5_μm_thick_by_direct_absorption_percent": 0.0}, "structure": {"cell": {"a": 6.263, "c": 8.149}, "sites": [["Na", "2a", 0, 0, 0], ["Li", "4d", 0, 0.5, 0.25], ["P", "2b", 0, 0, 0.5], ["S", "8i", 0.1914, 0.1914, 0.3584]], "relaxed_in": "r²SCAN", "starting_structure": "a calculated one, made by putting other elements into a structure from the Materials Project or the Crystallography Open Database and relaxing it with the learned potential PET-OMat"}, "ground_state": {"method": "r²SCAN", "program": "dft", "energy_above_hull_meV_per_atom": 0, "magnetic_order": "none"}, "notes_on_the_results": {"notes": ["Every transition is moved up by 0.72 eV, which makes the least direct gap 3.58 eV, as in HSE06. That is also its band gap.", "The transition across r²SCAN's least direct gap, at the zone-boundary point k = (0, 0, 1), is forbidden or nearly so: its Kane energy 2|p|²/m is under 0.01 eV. The first transition at that point whose mean Kane energy is 1 eV or more lies 1.65 eV higher.", "Direct absorption that is under 1 per μm, but can still matter in a thick piece, begins at the least direct gap of 3.58 eV.", "Some polarisation reaches 1 per μm at 4.24 eV, and at 4.45 eV all of them do, a spread of 0.21 eV. By axis, it is first reached at 4.45 eV across c and 4.24 eV along c.", "Up to 11 eV, the mean ε₂, smoothed by 0.1 eV, has peaks of 7.4 at 6.0 eV, 7.6 at 6.9 eV, 8.2 at 8.8 eV and 8.0 at 9.6 eV."]}, "run_times": {"this_property": ["HSE06 single point with band energies (8 atoms, 75 k-points, bands at 4 k-points): 14 s on 16 vCPUs (AMD EPYC).", "r²SCAN single point with independent-particle optics (8 atoms, 5×5×5 k-mesh, 54 bands, k·p interpolation between the k-points): 21 s on 4 vCPUs (AMD EPYC).", "r²SCAN single point with independent-particle optics (8 atoms, 5×5×5 k-mesh, 1 k-point for the optics, 16 empty bands): 6 s on 4 vCPUs (AMD EPYC).", "Together these used 5.5 vCPU-minutes."]}}